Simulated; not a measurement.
{"formula": "SrAgZn", "space_group": "C2/m", "property": "optical response and colour of a metal", "method": {"name": "r²SCAN", "program": "dft", "known_error": "In our tests on 21 metals, its reflectance near 633 nm missed the measured one by 4 percentage points in the median, but by 19 to 28 in copper, TiN and AuAl₂, and in an earlier test by 38 in VN."}, "notes": ["The spectrum is that of independent particles, without local fields or spin–orbit coupling. The free electrons' damping isn't calculated, but taken as 0.1 eV. The transitions between bands are smeared by 0.1 eV, and their lifetimes, which would smooth peaks and dips, are left out.", "A reflectance is a flat surface's at normal incidence, and the colour is that of its mirror reflection in daylight. They and ε are means over polarisations. The film is free-standing and has that mean ε, and the sunlight is AM1.5G. The sphere is far smaller than the wavelength, and a value for a range is a mean over photon energy.", "r²SCAN puts the filled d bands of Ag too high, so any transitions from them begin too low, in a true metal by some tenths of an eV.", "The lowest plasmon is taken as the first energy at which ε₁ rises through zero with an ε₂ under 2, or under 5 if that zero is sharp. The strongest peak of energy loss can lie far higher. Over 8 eV ε₁ often grazes zero, so the plasmon can be many eV wide, and another zero could have counted. Its energy hasn't been tested against measurement."], "values": {"unscreened_plasma_energy_of_free_electrons_eV": 4.36, "least_unscreened_plasma_energy_over_polarisations_eV": 3.24, "polarisation_of_plasmon_and_onset": "in the direction in which the crystal conducts best", "lowest_plasmon_eV": 8.88, "interband_onset_eV": null, "reflectance_percent": {"450 nm": 69, "550 nm": 69, "633 nm": 64, "650 nm": 64}, "permittivity_at_633_nm": {"ε1": -8.9, "ε2": 16}, "interband_ε2": {"0.5 eV": 85, "0.75 eV": 39, "1 eV": 24, "1.25 eV": 20, "1.5 eV": 19, "2 eV": 16, "3 eV": 4.8, "5 eV": 3.4}, "plasmonic_quality_−ε1/ε2_at_633_nm": 0.54, "colour_CIELAB": {"L*": 86, "a*": -3, "b*": 0, "C*": 3}, "sunlight_absorbed_by_an_opaque_piece_percent": 31, "daylight_through_a_10_nm_film_percent": 29, "width_of_hyperbolic_range_eV": 0.0, "absorption_of_a_small_sphere_in_water_um2_per_um3": {"400 to 700 nm": 26, "700 to 1350 nm": 5.7}, "mean_interband_ε2_from_800_to_2500_nm": 32}, "structure": {"cell": {"a": 11.062, "b": 4.73, "c": 7.791, "beta": 133.67}, "sites": [["Sr", "4i", 0.0485, 0, 0.3008], ["Ag", "4i", 0.3275, 0, 0.2609], ["Zn", "4i", 0.338, 0, 0.8971]], "relaxed_in": "r²SCAN", "starting_structure": "a calculated one from the Alexandria database"}, "ground_state": {"method": "r²SCAN", "program": "dft", "energy_above_hull_meV_per_atom": 17, "magnetic_order": "none"}, "notes_on_the_results": {"notes": ["The free electrons' plasma energy is 4.36 eV (5.4 along b, 4.2 at 33° from a and 3.2 at 10° from c). The plasmon is given for light polarised in the direction in which the crystal conducts best. That polarisation's ε₁ first rises through zero at 4.44 eV, but with an ε₂ of 2.5 that is too damped to count as a plasmon. With such a loss a zero counts only if its width is under a fifth of its energy, and this one's width is 1.57 eV. The lowest zero that is sharp, or has little loss, is the plasmon at 8.88 eV.", "Up to 8 eV, the mean ε₂ of the transitions between bands has a local peak of 3.6 at 5.2 eV. For light polarised in the direction in which the crystal conducts best, the ε₂ of the transitions between bands is already over 1 at 0.3 eV, the lowest energy that is looked at, so no onset is given. A clear window, in which it stays under 1 just above the plasmon, is looked for only where the plasmon lies under 5 eV.", "At 633 nm, by axis, ε is −13 + 13i along b, −10 + 17i at 15° from a and −3.5 + 19i at 28° from c. Depending on the polarisation, the reflectance runs from 57 to 71%, a contrast of 15 points by the unrounded values.", "Between 0.5 and 5 eV, a small sphere of it in water absorbs with its most prominent peak at 3.72 eV, where its cross-section for each volume is 123 μm² per μm³ and ε is −2.9 + 2.8i for the polarisation that absorbs most. The sphere's plasmon needs ε₁ near −3.5 and a small ε₂.", "From 4.44 eV to 5.18 eV, ε₁ is negative for one polarisation and positive for another, and that is the widest of several such stretches. But to count as hyperbolic it has to be larger in size than ε₂ in both, and no such range is 0.05 eV wide. Within that stretch it comes nearest at 4.64 eV, where ε is −0.68 + 2.4i at 5° from a and 0.51 + 3.1i along b."]}, "run_times": {"this_property": ["r²SCAN single point with independent-particle optics (6 atoms, 384 k-points, 96-point k-mesh for the optics, 94 bands, k·p interpolation between the k-points): 96 s on 4 vCPUs (Intel Xeon)."]}}